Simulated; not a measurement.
{"formula": "Sc3Ni4Si4", "space_group": "Immm", "property": "electric field gradients and quadrupole couplings", "method": {"name": "r²SCAN", "program": "our DFT code", "known_error": "In our tests on 74 crystals, 83 quadrupole couplings of various elements lay typically 10% from the measured ones, and within 25% four times in five, though small ones can be far off."}, "notes": ["The gradients are for atoms at rest. Vzz is the tensor's principal value of largest size. A coupling is the size of eQVzz/h, for the isotope's tabulated quadrupole moment Q (Stone, IAEA, INDC(NDS)-0833, 2021). A site's number counts its element's sites in the structure's order.", "The gradient at Ni is less sure than the known error says. In our repeats of gradients over 0.3 × 10²¹ V/m² that passed our other checks, our DFT code's and VASP's sizes differed by over a quarter at 17 of 48 sites of Ni and 12 of 44 of Ir, against 4% of all others."], "caution": "Some of these results are doubtful; see the notes after them.", "structure": {"cell": {"a": 3.831, "b": 6.435, "c": 12.578}, "sites": [["Sc", "2a", 0, 0, 0], ["Sc", "4j", 0.5, 0, 0.3739], ["Ni", "8l", 0, 0.3036, 0.3229], ["Si", "4h", 0, 0.1894, 0.5], ["Si", "4i", 0, 0, 0.2198]], "relaxed_in": "r²SCAN", "starting_structure": "a calculated one from the Materials Project"}, "values": {"sites": {"Sc1": {"Vzz_1e21_V_per_m2": 1.18, "asymmetry": 0.32, "Vzz_axis": "along a", "isotope": "45Sc", "quadrupole_coupling_size_MHz": 6.26, "highest_NQR_line_MHz": 1.33}, "Sc2": {"Vzz_1e21_V_per_m2": 1.43, "asymmetry": 0.93, "Vzz_axis": "along b", "isotope": "45Sc", "quadrupole_coupling_size_MHz": 7.62, "highest_NQR_line_MHz": 1.48}, "Ni": {"Vzz_1e21_V_per_m2": -3.34, "asymmetry": 0.48, "isotope": "61Ni", "quadrupole_coupling_size_MHz": 13.1, "highest_NQR_line_MHz": 6.78}, "Si1": {"Vzz_1e21_V_per_m2": 2.95, "asymmetry": 0.09}, "Si2": {"Vzz_1e21_V_per_m2": 2.28, "asymmetry": 1.0}}}, "ground_state": {"method": "r²SCAN", "program": "our DFT code", "energy_above_hull_meV_per_atom": 0, "magnetic_order": "none"}, "notes_on_the_results": {"notes": ["At Ni, Si1 and Si2, a coarser mesh of k-points may change the gradient by up to a quarter, or by 0.04 × 10²¹ V/m² where it is small.", "Where the asymmetry is near 1, Vzz's sign and axis say little."]}, "run_times": {"this_property": ["Our DFT code, r²SCAN single point with electric field gradients (11 atoms, 1,280 k-points): 20 s on 16 vCPUs (Intel Xeon).", "Our DFT code, r²SCAN single point with electric field gradients (11 atoms, 648 k-points): 20 s on 4 vCPUs (AMD EPYC).", "Together these used 6.7 vCPU-minutes."]}}